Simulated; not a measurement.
{"formula": "LiGdCl4", "space_group": "I4_1/a", "property": "band gap and magnetic moments under pressure", "method": {"name": "r²SCAN, from cells of slightly less and more volume with the shape and atoms relaxed, at 0 K", "program": "dft", "known_error": "In our tests of r²SCAN on nine mostly stiff crystals without moments, the gap's dE/d ln V was on average 1.0 eV from the measured one and its dE/dP 7 meV per GPa, though a soft crystal's error per GPa can be many times that, and those tests say nothing of a magnet's slopes."}, "notes": ["The remaining notes are on the crystal's structure and ground state.", "The gap of a halide in r²SCAN is typically 25 to 35% too narrow, by our tests.", "r²SCAN can choose the wrong magnetic order, or give one to a crystal that really has none."], "caution": "The crystal's structure or ground state is in some doubt; see the notes after the results.", "structure": {"origin_choice": 2, "cell": {"a": 6.465, "c": 13.201}, "sites": [["Li", "4a", 0, 0.25, 0.125], ["Gd", "4b", 0, 0.25, 0.625], ["Cl", "16f", 0.1702, 0.0322, 0.7952]], "relaxed_in": "r²SCAN", "starting_structure": "a measured one from the Crystallography Open Database"}, "values": {"gap_slope_with_pressure_meV_per_GPa": 66.1, "gap_slope_with_log_volume_eV": -2.77, "least_direct_gap_slope_with_log_volume_eV": -2.81, "log_moment_slope_with_log_volume": 0.01, "hydrostatic_bulk_modulus_GPa": 41.9}, "ground_state": {"method": "r²SCAN", "program": "dft", "energy_above_hull_meV_per_atom": 1, "band_gap_eV": 3.55, "magnetic_order": "ferromagnetic", "kind_of_order_is_decided_in_this_method": false}, "notes_on_the_results": {"notes": ["With 2% less and more volume (steps of 0.02 in ln V), and the shape and atoms relaxed, in the same magnetic order, the pressure changes by +0.88 and −0.80 GPa, which is a bulk modulus of 41.9 GPa. Each 1% of volume changes a by 0.38% and c by 0.24%.", "The r²SCAN gap changes by +56 meV when squeezed and by −55 meV when stretched, so dE/d ln V is −2.77 eV and dE/dP is 66.1 meV per GPa.", "The least direct gap changes by +57 meV when squeezed and by −56 meV when stretched, so its dE/d ln V is −2.81 eV and its dE/dP is 67.2 meV per GPa.", "The integral of the spin density's size, which is 1.19 μB per atom, changes by −0.02% when squeezed and by +0.02% when stretched, so d ln m/d ln V is 0.01. The net moment doesn't change.", "The remaining notes are on the crystal's structure and ground state.", "Learned potentials relaxed some other structures of this formula and put them higher, and DFT didn't calculate them, so one may still be lower.", "The magnetic order is undecided, since the lowest states are too close to rank with confidence."]}, "run_times": {"this_property": ["r²SCAN relaxation in a fixed cell, 5 runs (12 atoms, 128 k-points, spin-polarised): from 9 s (1 step) to 17 s (3 steps) on 16 vCPUs (AMD EPYC), summing to 67 s.", "r²SCAN single point with band energies, 3 runs (12 atoms, 128 k-points, bands at 41 k-points, spin-polarised): 10 to 13 s each on 16 vCPUs (AMD EPYC), summing to 36 s.", "Together these used 27 vCPU-minutes."]}}